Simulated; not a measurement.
{"film": "amorphous In–Ga–Zn oxide (In:Ga:Zn = 1:3:6)", "defect": "one added H", "method": "Plane-wave PAW DFT in VASP 6.6.1, with the potentials In_d, Ga_d_GW, Zn, O and H, at 450 eV, in a periodic amorphous cell of about 72 metal atoms, made self-consistent at the one k-point (¼, ¼, ¼). Each run begins with a rough one in PBEsol, which in a charged cell gives a BRMIX warning, as it starts from neutral atoms. Every run is a single point at a structure that r²SCAN relaxed in our DFT code, in a cell that a learned potential had quenched. A defect's structure is a minimum from a search about one site. It needn't be the lowest there, nor its charge the stable one. The cell has one defect for about 100 O, and a uniform background cancels any charge. Its O are matched to the perfect film's by the least movement, which also names any vacant site, and a distance from the defect is from the nearest of that site and its H. r²SCAN and LAK are meta-GGAs, and HSE06 is a screened hybrid. A shift is a core electron's binding energy, as XPS sees it, less its element's mean in the perfect cell. An initial-state shift has no hole, and is that of the depth of r²SCAN's 1s level, for the metals too. A shift with the hole comes from the cost in total energy of taking an electron from one atom's O 1s, In 3d, Ga 2p or Zn 2p shell and out of the cell, while the valence electrons relax, without spin, and the atoms and the other core electrons are held. That cost less the 1s level's depth is set against its mean over eight O, or two atoms of that metal, drawn at random from the perfect cell, and the difference is added to the initial-state shift. A defect's cell is aligned with the perfect one on the levels of the half of the atoms that lie furthest from the defect. The atoms described are any hydroxyl's O, the nearest metal to any H on metal and, where electrons are trapped, the nearby metal or pair of metals whose spheres gain most s electrons in r²SCAN. Beside an H, those must also match the metals that hold the electrons in our DFT code. If that leaves no O or no metal, the most changed one is added, which is that within 4 Å whose 1s level the defect moves most, up or down. In, Ga and Zn count as bonded to O within 2.65, 2.35 and 2.5 Å, and to H within 2.45, 2.2 and 2.25, and H to O within 1.3.", "film's_making": "The film is modelled by 8 cubic, periodic and stoichiometric cells of 154 atoms, with no surface and no hydrogen of their own. A learned potential cooled each from a melt, at 10 K/ps from 1,900 to 700 K, at no pressure. r²SCAN relaxed the cells to zero pressure, though a cube keeps a shear stress of about 1 GPa, and aged them: it put a vacancy (neutral, and +2) or a proton at each O, or a hydride beside each metal atom, relaxed, undid that and relaxed again, and kept any form that was over 0.04 eV lower with no O–O or metal–metal bond. A wider search can still find lower ones. A sputtered or ALD film isn't made so, and its structure may differ.", "known_errors": "An initial-state shift can have the wrong sign beside a defect: in our first 450 or so defects, r²SCAN's hole added 0.4 to 1.0 eV at a hydroxyl, and took 0.3 to 1.0 eV from a metal with trapped electrons, 0.2 ± 0.1 from a hydride's metal and 0.1 ± 0.2 from an O beside a vacancy. Beside a charged defect that was alone, with no free carriers, the shifts would be roughly 0.2 eV higher for each positive charge and lower for each negative one, which can be 100% of them, and that isn't added. The few drawn atoms leave the zero of the shifts with a hole unsure by about 0.04 eV, or 8% of a shift of 0.5 eV. In five defects' cells, a cutoff of 600 eV or four k-points moved r²SCAN's shifts by at most 0.01 eV, or 2% of their mean size. Between gases, such shifts were within about 5% of those of PySCF with all electrons, though each metal had only two or three gases. No larger cell was tried, and no second code has repeated a film.", "lab_check": "Against hydroxyls' measured O 1s shifts in eight crystalline hydroxides and oxyhydroxides, r²SCAN's were 14% (0.16 eV) off on average, mostly too small, which passes our bar of 25%. LAK's and HSE06's were 12% off. In amorphous InGaZnO₄, ZnGa₂O₄ and ZnAl₂O₄, seven separations of O 1s from a metal's line, less the same in that metal's own oxide, were 92% (0.23 eV) off in r²SCAN, which misses that bar, though the sources themselves scatter by 0.1 to 0.3 eV. The shifts of metal–metal bonds in GaSe and InSe had the right sign and were 33% too small, but are too few for a test. No shift at a vacancy or a hydride was checked.", "series": "XPS shifts: added H atoms in amorphous In–Ga–Zn oxide (In:Ga:Zn = 1:3:6)", "cell": {"name": "cell 7, site 151", "atoms_with_no_defect": "In7 Ga21 Zn42 O84", "side_Å": 12.59, "film's_density_g/cm³": 5.44}, "charge": "−1", "hydrogen_is": "a hydroxyl", "atoms_within_4_Å_of_the_defect_or_described_below,_by_their_numbers_in_this_cell,_xyz_in_Å": "H 154: 0.00 0.00 0.00; O 96: 0.63 0.62 -0.47; O 75: -0.95 -1.13 0.75; Zn 64: 2.33 0.36 0.46; O 151: -1.84 1.47 -0.45; In 4: -2.34 -0.60 -0.83; O 114: 1.91 -1.71 0.16; Ga 22: 0.28 -2.52 0.57; Ga 12: -0.16 2.53 -0.61; Zn 53: 1.37 -0.03 -2.31; O 98: -1.04 -1.15 -2.40; Zn 55: -1.12 -0.74 2.69; O 111: 1.66 1.53 2.32; O 126: 2.88 1.20 -1.66; O 143: -0.50 3.42 0.99; Zn 32: -2.97 1.79 1.04; O 116: -0.19 -3.65 -0.87; O 90: 1.96 -1.88 -2.74; O 135: 0.56 -0.88 3.74; Ga 14: 2.04 2.95 -1.66; Ga 10: 2.61 -2.70 -1.25; O 152: -3.58 -0.14 1.68", "about_this_form": ["Its H is bonded as at charge +1, and metals nearby trap the two further electrons. Except in Ga-rich films with no In, such forms nearly always lie over their site's form at +1 in HSE06, even with the Fermi level at the conduction edge."], "atoms": [{"line": "O 1s of atom 96", "is": "a hydroxyl's O", "neighbours_(and_how_many_O_each_metal_has)": "Zn at 1.96 Å (5 O), Ga at 2.07 Å (4 O), Zn at 2.09 Å (4 O); H at 0.995 Å", "from_the_defect_Å": 1.0, "in_the_perfect_film": "Ga at 1.84 Å (4 O), Ga at 1.86 Å (4 O), Zn at 1.99 Å (4 O)", "moved_from_there_Å": 1.45, "initial-state_shift_in_r²SCAN_eV": 0.55, "of_which_the_change_from_the_perfect_film_eV": 0.13, "shift_with_the_hole_eV": {"r²SCAN": 0.86, "LAK": 0.94, "HSE06": 0.84}}, {"line": "Ga 2p of atom 14", "is": "a metal with a share of the trapped electrons", "neighbours": "O at 1.86, 1.87 and 1.94 Å; nearest metal Ga at 2.47 Å", "from_the_defect_Å": 3.95, "in_the_perfect_film": "O at 1.82, 1.82, 1.84 and 1.86 Å; nearest metal Zn at 2.92 Å", "moved_from_there_Å": 0.58, "s_electrons_gained_in_r²SCAN": 0.11, "initial-state_shift_in_r²SCAN_eV": -0.42, "of_which_the_change_from_the_perfect_film_eV": -0.16, "shift_with_the_hole_eV": {"r²SCAN": -0.91, "LAK": -0.94, "HSE06": -0.98}}, {"line": "Ga 2p of atom 12", "is": "a metal with a share of the trapped electrons", "neighbours": "O at 1.87, 1.99, 2.00 and 2.07 Å; nearest metal Ga at 2.47 Å", "from_the_defect_Å": 2.6, "in_the_perfect_film": "O at 1.82, 1.84, 1.85 and 1.86 Å; nearest metal Zn at 2.94 Å", "moved_from_there_Å": 0.28, "s_electrons_gained_in_r²SCAN": 0.05, "initial-state_shift_in_r²SCAN_eV": 0.11, "of_which_the_change_from_the_perfect_film_eV": 0.03, "shift_with_the_hole_eV": {"r²SCAN": -0.36, "LAK": -0.37, "HSE06": -0.41}}], "other_atoms_within_4_Å": {"columns": "the atom (and its neighbours), its distance from the defect in Å, its initial-state shift in r²SCAN, and the change in that from the perfect film, in eV", "rows": ["O 75 (InGaZn) 1.65 0.09 0.17", "Zn 64 (5 O, was 4 O) 2.40 0.32 0.00", "O 151 (InGaZn2) 2.40 0.04 -0.37", "In 4 (5 O) 2.55 0.12 0.10", "O 114 (Ga2Zn) 2.57 -0.14 -0.41", "Ga 22 (4 O) 2.59 -0.01 0.05", "Zn 53 (4 O) 2.69 0.24 0.01", "O 98 (InGaZn) 2.86 -0.23 0.04", "Zn 55 (4 O) 3.01 -0.03 0.08", "O 111 (Ga2Zn) 3.24 0.19 -0.26", "O 126 (GaZn3, was GaZn2) 3.53 -0.30 -0.05", "O 143 (Ga2Zn) 3.60 -0.08 -0.15", "Zn 32 (4 O) 3.62 0.08 -0.02", "O 116 (Ga2Zn) 3.76 0.26 0.06", "O 90 (Ga2Zn) 3.86 0.30 -0.10", "O 135 (GaZn3) 3.89 0.04 -0.06", "Ga 10 (4 O) 3.95 0.06 -0.22", "O 152 (InZn3) 3.96 0.17 0.02"]}, "initial-state_shifts_in_r²SCAN_of_the_cell's_83_O_other_than_a_hydroxyl's": {"mean_change_from_the_perfect_film_of_the_11_within_4_Å_eV": -0.1, "greatest_eV": {"here": 1.03, "at_the_same_sites_in_the_perfect_film": 0.74}, "number_over_+0.8_eV": {"here": 1, "at_the_same_sites_in_the_perfect_film": 0}}, "rough_addition_to_the_shifts_beside_the_defect_if_it_were_alone,_with_no_background_or_free_carriers,_as_a_point_charge_in_the_film's_calculated_static_permittivity_eV": -0.23, "mean_seconds_for_one_hole_on_16_vCPUs,_with_the_last_two_starting_from_r²SCAN's_orbitals": {"the start in PBEsol": 218, "r²SCAN": 272, "LAK": 310, "HSE06": 1956}, "run_times": ["r²SCAN ground state, with core levels and field gradients, in VASP, 2 runs (154 to 155 atoms): 504 to 679 s each on 16 vCPUs (AMD EPYC).", "single points with a core hole in r²SCAN, then LAK, then HSE06, in VASP, 3 runs (155 atoms): 2,380 to 3,131 s each on 16 vCPUs (AMD EPYC, Intel Xeon).", "LAK ground state, with core levels and field gradients, in VASP (155 atoms): 695 s on 16 vCPUs (AMD EPYC).", "HSE06 ground state, with core levels and field gradients, in VASP (155 atoms): 2,694 s on 16 vCPUs (AMD EPYC)."]}